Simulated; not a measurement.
{"formula": "CsK2TlI4", "space_group": "P2/m", "property": "band gap", "method": {"name": "HSE06, without phonons or spin–orbit coupling, but for the values that name the coupling", "program": "dft", "known_error": "In our tests on ten halides of Tl or Pb, HSE06 without spin–orbit coupling missed the measured gap by 0.3 eV on average, either way."}, "notes": ["The change that spin–orbit coupling makes to the gap is from HSE06 made self-consistent with it.", "In our tests on five halides of Tl or Pb, HSE06's gap with the coupling was 0.4 to 1.0 eV narrower than the measured one.", "Coordinates of k are in the reciprocal axes of the conventional cell."], "values": {"band_gap_eV": 4.22, "gap_type": "indirect", "valence_top_at": "zone-boundary point k = (0, 0, 0.5)", "conduction_bottom_at": "zone-boundary point k = (0.5, 0, 0)", "least_direct_gap_eV": 4.31, "least_direct_gap_at": "zone-boundary point k = (0, 0, 0.5)", "band_gap_with_spin_orbit_eV": 3.82, "least_direct_gap_with_spin_orbit_eV": 3.88}, "structure": {"cell": {"a": 8.752, "b": 5.037, "c": 8.839, "beta": 109.12}, "sites": [["Cs", "1a", 0, 0, 0], ["K", "1f", 0, 0.5, 0.5], ["K", "1g", 0.5, 0, 0.5], ["Tl", "1e", 0.5, 0.5, 0], ["I", "2m", 0.2596, 0, 0.7415], ["I", "2n", 0.2692, 0.5, 0.2681]], "relaxed_in": "r²SCAN+rVV10", "starting_structure": "a calculated one from the Alexandria database"}, "ground_state": {"method": "r²SCAN+rVV10", "program": "dft", "energy_above_hull_meV_per_atom": 30, "band_gap_eV": 3.79, "band_gap_with_spin_orbit_eV": 3.38, "magnetic_order": "none"}, "run_times": {"this_property": ["HSE06 single point with band energies, 2 runs (8 atoms): 16 s (18 k-points, bands at 6 k-points) and 16 s (12 k-points, bands at 2 k-points) on 16 vCPUs (Intel Xeon).", "HSE06+SOC single point with band energies (8 atoms, 12 k-points, bands at 2 k-points): 35 s on 16 vCPUs (AMD EPYC).", "Together these used 18 vCPU-minutes."]}}